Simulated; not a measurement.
{"formula": "Mg4PdGa3", "space_group": "Pmm2", "property": "phonon-limited electrical resistivity", "method": {"name": "An attempt at harmonic phonons and their coupling to the electrons by linear response in r²SCAN, without spin–orbit coupling", "program": "dft", "known_error": "In our tests, several metals that have been made had an imaginary phonon in PBEsol, and of the 48 that didn't, three had one in r²SCAN."}, "structure": {"cell": {"a": 3.265, "b": 4.308, "c": 10.356}, "sites": [["Mg", "1a", 0, 0, 0], ["Mg", "1b", 0, 0.5, 0.3386], ["Mg", "1c", 0.5, 0, 0.5233], ["Mg", "1d", 0.5, 0.5, 0.8274], ["Pd", "1a", 0, 0, 0.7396], ["Ga", "1b", 0, 0.5, 0.6043], ["Ga", "1c", 0.5, 0, 0.247], ["Ga", "1d", 0.5, 0.5, 0.1011]], "relaxed_in": "r²SCAN", "starting_structure": "a calculated one from the Alexandria database"}, "values": {"resistivity_300K_microohm_cm": null}, "ground_state": {"method": "r²SCAN", "program": "dft", "energy_above_hull_meV_per_atom": 30, "magnetic_order": "none"}, "notes_on_the_results": {"notes": ["No value is given. In r²SCAN it has an imaginary harmonic phonon, of 6.7i meV at q = (0.5, 0.33, 0) in the reciprocal axes of the cell that is given. The crystal may distort, or be held by its atoms' own motion, or the functional may be wrong. In that phonon, Ga has 69% of the atoms' mean square displacement and Mg 31%. That displacement is 69% along a and 30% along b. Of the mean square motion between Ga and its nearest neighbours (Pd, Mg and Ga), 2% is along the bonds and the rest across them. For the linear response, the crystal was first relaxed again in r²SCAN, where its volume is 0.3% larger."]}, "run_times": {"this_property": ["r²SCAN single point, 2 runs (8 atoms): 10 s (72 k-points) and 74 s (648 k-points) on 4 vCPUs (Intel Xeon).", "r²SCAN relaxation (8 atoms, 270 k-points, 5 steps): 15 s on 16 vCPUs (Intel Xeon).", "r²SCAN DFPT electron–phonon coupling with its ground state, Boltzmann resistivity and Eliashberg equations, stopped early after an imaginary phonon (8 atoms, 324 k-points, 12-point q-mesh): 6.0 min on 60 vCPUs (Intel Xeon).", "Together these used 6.2 vCPU-hours."]}}